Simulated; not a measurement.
{"formula": "Au3InSb2", "space_group": "I4/mmm", "property": "electric field gradients and quadrupole couplings", "method": {"name": "r²SCAN", "program": "dft", "known_error": "These runs use's own PAW data, which differ from the ground state's."}, "notes": ["The gradients are for atoms at rest. Vzz is the tensor's principal value of largest size. A coupling is the size of eQVzz/h, for the isotope's tabulated quadrupole moment Q (Stone, IAEA, INDC(NDS)-0833, 2021). A site's number counts its element's sites in the structure's order.", "Spin–orbit coupling is left out, which can move the gradients at and beside Au, In and Sb. In our tests it moved some heavy elements' by next to nothing, and Bi's in Bi₂Se₃ by over half."], "caution": "Some of these results are doubtful; see the notes after them.", "structure": {"cell": {"a": 3.979, "c": 17.599}, "sites": [["Au", "2a", 0, 0, 0], ["Au", "4e", 0, 0, 0.3291], ["In", "2b", 0, 0, 0.5], ["Sb", "4e", 0, 0, 0.1555]], "relaxed_in": "r²SCAN", "starting_structure": "a calculated one from the Alexandria database"}, "values": {"sites": {"Au1": {"Vzz_1e21_V_per_m2": -26.6, "asymmetry": 0.0, "Vzz_axis": "along c (towards a neighbouring Sb)", "isotope": "197Au", "quadrupole_coupling_size_MHz": 351, "highest_NQR_line_MHz": 176}, "Au2": {"Vzz_1e21_V_per_m2": 9.16, "asymmetry": 0.0, "Vzz_axis": "along c (along its bonds to In and Sb)", "isotope": "197Au", "quadrupole_coupling_size_MHz": 121, "highest_NQR_line_MHz": 60.6}, "In": {"Vzz_1e21_V_per_m2": 9.1, "asymmetry": 0.0, "isotope": "115In", "quadrupole_coupling_size_MHz": 170, "highest_NQR_line_MHz": 28.3}, "Sb": {"Vzz_1e21_V_per_m2": -10.1, "asymmetry": 0.0, "isotope": "121Sb", "quadrupole_coupling_size_MHz": 133, "highest_NQR_line_MHz": 40.0}}}, "ground_state": {"method": "r²SCAN", "program": "dft", "energy_above_hull_meV_per_atom": 30, "magnetic_order": "none"}, "notes_on_the_results": {"notes": ["By Löwdin's projections in the DFT code, Au1's d orbitals hold 9.60 electrons, and dxy + dx²−y² − (dxz + dyz)/2 − dz² is +0.06, with z along the axis of Vzz; Au2's d orbitals hold 9.64 electrons, and dxy + dx²−y² − (dxz + dyz)/2 − dz² is −0.08, with z along the axis of Vzz. These counts move charge from anions to cations, so they compare only between sites with like neighbours, and to about 0.03 electron. A positive imbalance makes Vzz more positive, but uneven p orbitals, which aren't counted, often outweigh it.", "The gradient at Au1 and Au2 is less sure than the known error says. Those of linear gold(I) were 11 to 38% too small, and those of square-planar gold(III) up to 1.9 mm/s off, most of all where the measured one is near zero.", "At In and Sb, a coarser mesh of k-points may change the gradient by up to a quarter, or by 0.04 × 10²¹ V/m² where it is small."]}, "run_times": {"this_property": ["r²SCAN single point with electric field gradients (6 atoms, 3,087 k-points): 52 s on 4 vCPUs (Intel Xeon).", "r²SCAN single point with electric field gradients on a coarser k-mesh as a check (6 atoms, 1,600 k-points): 62 s on 4 vCPUs (Intel Xeon).", "r²SCAN single point (6 atoms, 675 k-points): 16 s on 4 vCPUs (AMD EPYC).", "Together these used 8.7 vCPU-minutes."]}}